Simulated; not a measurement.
{"formula": "Mg5Te4S", "space_group": "I-4m2", "property": "Bader charges", "method": {"name": "r²SCAN+rVV10, with Bader's analysis of the density", "program": "our DFT code", "known_error": "In our tests on over 100 crystals, our DFT code's and VASP's mean charges of an element differed by 0.01 e in the median, and by about 0.3 e at most, in perchlorates, where our DFT code's match a calculation with all the electrons."}, "notes": ["A Bader charge is not an oxidation state: in a salt it's usually smaller, and in an alloy it also counts how the atoms share the space.", "Our own script averages the atoms' charges, and gives any maximum of the density on a bond between two like atoms of a non-metal or metalloid to those atoms.", "The values leave out spin–orbit coupling.", "The remaining notes are on the crystal's structure and ground state.", "The gap in r²SCAN+rVV10 is typically 20 to 30% too narrow, by our tests.", "With spin–orbit coupling a gap in r²SCAN+rVV10 is usually too narrow, so it needn't be nearer the real one than the gap without."], "values": {"mean_charges_e": {"Mg": 1.62, "Te": -1.6, "S": -1.7}, "mean_basin_volumes_Å3": {"Mg": 7.3, "Te": 57.6, "S": 41.6}}, "structure": {"cell": {"a": 4.466, "c": 30.953}, "sites": [["Mg", "2a", 0, 0, 0], ["Mg", "4e", 0, 0, 0.2126], ["Mg", "4e", 0, 0, 0.3932], ["Te", "4f", 0, 0.5, 0.0534], ["Te", "4f", 0, 0.5, 0.6598], ["S", "2c", 0, 0.5, 0.25]], "relaxed_in": "r²SCAN+rVV10", "starting_structure": "a calculated one, made by putting other elements into a structure from the Materials Project or the Crystallography Open Database and relaxing it with the learned potential PET-OMat"}, "ground_state": {"method": "r²SCAN+rVV10", "program": "our DFT code", "energy_above_hull_meV_per_atom": 38, "magnetic_order": "none"}, "run_times": {"this_property": ["Our DFT code, r²SCAN+rVV10 single point with Bader charges (10 atoms, 144 k-points): 25 s on 4 vCPUs (AMD EPYC)."]}}